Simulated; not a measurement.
{"formula": "Sr5TaN4F2", "space_group": "Amm2", "property": "band gap and magnetic moments under pressure", "method": {"name": "r²SCAN, from cells of slightly less and more volume with the shape and atoms relaxed, at 0 K", "program": "dft", "known_error": "In our tests of r²SCAN on nine mostly stiff crystals without moments, the gap's dE/d ln V was on average 1.0 eV from the measured one and its dE/dP 7 meV per GPa, though a soft crystal's error per GPa can be many times that, and those tests say nothing of a magnet's slopes."}, "notes": ["The slopes leave out spin–orbit coupling, which can change them.", "The remaining notes are on the crystal's structure and ground state.", "r²SCAN can choose the wrong magnetic order, or give one to a crystal that really has none."], "caution": "Some of these results are doubtful; see the notes after them.", "values": {"gap_slope_with_pressure_meV_per_GPa": 17.8, "gap_slope_with_log_volume_eV": -1.19, "least_direct_gap_slope_with_log_volume_eV": 0.87, "log_moment_slope_with_log_volume": -0.04, "hydrostatic_bulk_modulus_GPa": 66.9}, "structure": {"cell": {"a": 7.378, "b": 10.081, "c": 6.092}, "sites": [["Sr", "2a", 0, 0, 0], ["Sr", "8f", 0.2716, 0.1767, 0.4972], ["Ta", "2b", 0.5, 0, 0.0067], ["N", "4c", 0.287, 0, 0.1982], ["N", "4e", 0.5, 0.1597, 0.8194], ["F", "4d", 0, 0.2266, 0.7988]], "relaxed_in": "r²SCAN", "starting_structure": "a calculated one from the Alexandria database"}, "ground_state": {"method": "r²SCAN", "program": "dft", "energy_above_hull_meV_per_atom": 72, "band_gap_eV": 0.11, "band_gap_with_spin_orbit_eV": 0.11, "magnetic_order": "ferromagnetic", "kind_of_order_is_decided_in_this_method": false}, "notes_on_the_results": {"notes": ["With 1% less and more volume (steps of 0.01 in ln V), and the shape and atoms relaxed, in the same magnetic order, the pressure changes by +0.69 and −0.65 GPa, which is a bulk modulus of 66.9 GPa. Each 1% of volume changes a by 0.32%, b by 0.41% and c by 0.27%.", "The r²SCAN gap changes by +12 meV when squeezed and by −12 meV when stretched, so dE/d ln V is −1.19 eV and dE/dP is 17.8 meV per GPa.", "The least direct gap changes by −8 meV when squeezed and by +9 meV when stretched, so its dE/d ln V is 0.87 eV and its dE/dP is −13.0 meV per GPa.", "The integral of the spin density's size, which is 0.08 μB per atom, changes by +0.04% when squeezed and by −0.05% when stretched, so d ln m/d ln V is −0.04. The net moment doesn't change.", "A slope of under 1 eV in the volume is within the method's error, so even its sign is unsure.", "The remaining notes are on the crystal's structure and ground state.", "The magnetic order is undecided, since a rougher run with opposed spins, which are slight within the atomic spheres, ended near or below parallel spins and wasn't followed up.", "In r²SCAN, a gap as narrow as this crystal's is often half the real one, or less."]}, "run_times": {"this_property": ["r²SCAN relaxation in a fixed cell, 6 runs (12 atoms, 180 k-points, spin-polarised): from 17 s (1 step) to 40 s (5 steps) on 16 vCPUs (AMD EPYC), summing to 3.0 min.", "r²SCAN single point with band energies, 3 runs (12 atoms, 180 k-points, spin-polarised): from 24 s (bands at 113 k-points) to 40 s (bands at 218 k-points) on 16 vCPUs (AMD EPYC), summing to 91 s.", "Together these used 71 vCPU-minutes."]}}